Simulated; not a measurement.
{"formula": "ErCd", "space_group": "Pm-3m", "property": "Raman spectrum", "method": {"name": "harmonic modes at Γ, from force constants by perturbation theory in r²SCAN", "program": "Our DFT code, with our own scripts for the modes and their symmetries", "known_error": "In our tests on 8 metals, half of 23 measured Raman lines were met within 2.1%, but three were 13 to 15% off."}, "notes": ["The k-points can move a metal's low modes far: in our tests a denser mesh raised one by half in one metal, and made a large imaginary one real in another.", "Our tests of these vibrations against measurement had no crystal with a partly filled 4f shell in the core.", "The remaining notes are on the crystal's structure and ground state.", "Er is calculated as trivalent, with its 4f electrons held in the core, so their moment and levels are left out. Its PAW file is pslibrary's, regenerated with an added f projector that was set by agreement with VASP."], "values": {"lines_allowed_by_symmetry": 0, "strongest_line_cm-1": null, "strongest_line_percent_of_area": null, "strongest_line_efficiency_1e-9_per_cm_per_sr": 0, "total_efficiency_1e-9_per_cm_per_sr": 0, "lines": [], "optical_modes_by_where_symmetry_allows_them": {"infrared": "T1u"}}, "structure": {"cell": {"a": 3.685}, "sites": [["Er", "1a", 0, 0, 0], ["Cd", "1b", 0.5, 0.5, 0.5]], "relaxed_in": "r²SCAN", "starting_structure": "a calculated one from the Materials Project"}, "ground_state": {"method": "r²SCAN", "program": "our DFT code", "energy_above_hull_meV_per_atom": 0, "magnetic_order_without_4f_moments": "none"}, "notes_on_the_results": {"notes": ["There is no first-order Raman line. Weaker scattering by pairs of phonons isn't calculated.", "A separate calculation of its harmonic spectrum, by frozen waves, found no imaginary mode at its own wavevectors."]}, "run_times": {"this_property": ["Our DFT code, r²SCAN DFPT Γ-point phonons with their ground state (2 atoms, 4,394 k-points): 19 s on 16 vCPUs (Intel Xeon)."]}}